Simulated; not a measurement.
{"formula": "Cs2ZnTe2", "space_group": "Ibam", "property": "refractive index and optical absorption", "method": {"name": "r²SCAN+rVV10 by independent particles, moved to HSE06's gap, without excitons, local fields, phonons or spin–orbit coupling", "program": "dft", "known_error": "In our tests on 54 crystals with direct gaps over 1.2 eV, it missed the refractive index measured below the gap by 3% on average, while Abbe numbers were about a quarter too high, and absorption near the edge was often only half the measured."}, "notes": ["If p, d or f levels of Te form a band edge, spin–orbit coupling mixes them, which can brighten a weak or forbidden transition, though not one that parity forbids, and can shrink the spread between polarisations.", "The onsets share the error of HSE06's gap. In our tests on 150 semiconductors to which it gave 1 to 4 eV, HSE06 missed the measured gap by 0.3 eV on average, and was up to about 1 eV too narrow in ionic ones.", "Coordinates of k are in the reciprocal axes of the conventional cell.", "The remaining notes are on the crystal's structure and ground state.", "The gap in r²SCAN+rVV10 is typically 20 to 30% too narrow, by our tests.", "With spin–orbit coupling a gap in r²SCAN+rVV10 is usually too narrow, so it needn't be nearer the real one than the gap without."], "caution": "Some of these results are doubtful; see the notes after them.", "values": {"refractive_index_at_long_wavelengths": 2.19, "electronic_permittivity": 4.79, "refractive_index_at_589_nm": 2.34, "refractive_index_at_589_nm_by_polarisation": {"along a": 2.28, "along b": 2.3, "along c": 2.42}, "birefringence_at_long_wavelengths": 0.116, "birefringence_at_589_nm": 0.143, "abbe_number": 10, "onset_of_direct_absorption_at_1_per_μm_eV": 3.2, "onset_above_band_gap_eV": 0.17, "onset_of_direct_absorption_at_10_per_μm_eV": 3.48, "direct_absorption_at_589_nm_per_μm": 0, "efficiency_of_an_ideal_solar_cell_0.5_μm_thick_by_direct_absorption_percent": 2.7}, "structure": {"cell": {"a": 7.78, "b": 15.141, "c": 7.114}, "sites": [["Cs", "8j", 0.1755, 0.3558, 0], ["Zn", "4a", 0, 0, 0.25], ["Te", "8j", 0.1779, 0.0983, 0]], "relaxed_in": "r²SCAN+rVV10", "starting_structure": "a calculated one, made by putting other elements into a structure from the Materials Project or the Crystallography Open Database and relaxing it with the learned potential PET-OMat"}, "ground_state": {"method": "r²SCAN+rVV10", "program": "dft", "energy_above_hull_meV_per_atom": 0, "magnetic_order": "none"}, "notes_on_the_results": {"notes": ["Every transition is moved up by 0.47 eV, which makes the least direct gap 3.11 eV, as in HSE06. The band gap in HSE06 is 3.03 eV, and without phonons nothing is absorbed between the two.", "The transition across r²SCAN+rVV10's least direct gap, at a point near k = (0, 1, 0.33), is weak: its Kane energy 2|p|²/m is 0.07 eV, as a mean over polarisations (0.00 along a, 0.21 along b and 0.00 along c). The first transition at that point whose mean Kane energy is 1 eV or more lies 0.90 eV higher.", "Some polarisation reaches 1 per μm at 3.18 eV, and at 3.28 eV all of them do, a spread of 0.10 eV. By axis, it is first reached at 3.18 eV along a, 3.19 eV along b and 3.28 eV along c.", "Up to 10 eV, the mean ε₂, smoothed by 0.1 eV, has a peak of 11 at 4.8 eV.", "Sunlight (AM1.5G) offers 1.7 mA/cm² above the band gap of 3.03 eV, of which a film 500 nm thick on a mirror, with no reflection at its front, absorbs 1.1 by direct transitions. With only the radiative loss of a perfect absorber with that gap, a film's efficiency would be 2.7%.", "Spin–orbit coupling, which is left out, narrows the least direct gap by 0.25 eV, and may move the onsets by as much."]}, "run_times": {"this_property": ["HSE06 single point with band energies (10 atoms, 32 k-points, bands at 7 k-points): 17 s on 16 vCPUs (AMD EPYC).", "r²SCAN+rVV10 single point with independent-particle optics (10 atoms, 48 k-points, 132 bands, k·p interpolation between the k-points): 1.9 min on 4 vCPUs (Intel Xeon).", "r²SCAN+rVV10 single point with independent-particle optics (10 atoms, 48 k-points, 1 k-point for the optics, 27 empty bands): 51 s on 4 vCPUs (Intel Xeon).", "Together these used 15 vCPU-minutes."]}}